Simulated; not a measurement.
{"formula": "SrAlIrO6", "space_group": "P312", "property": "band gap", "method": {"name": "HSE06, without phonons or spin–orbit coupling", "program": "The DFT code for HSE06 without symmetry, with its own PAW data, and the DFT code for the rest", "known_error": "In our one test on a magnet of a 4d or 5d metal HSE06's gap was about 2 eV wider than the measured one, and in 44 magnetic insulators of 3d metals it missed by 0.7 eV on average."}, "notes": ["Whether the gap is direct is judged in the zone of the magnetic cell, which is twice as large as the crystal's primitive cell and folds its bands.", "HSE06 with spin–orbit coupling isn't set up here for magnets.", "Spin–orbit coupling, which is left out, may change this gap.", "An atomic sphere holds only a third to three quarters of a 4d or 5d ion's spin.", "The remaining notes are on the crystal's structure and ground state.", "Without a U, r²SCAN can turn an insulating oxide or halide with moments into a metal.", "The magnetic orders were compared without spin–orbit coupling, which is strong on Ir, and can change which is lowest.", "r²SCAN can give a metal moments that are too large, or that the real one lacks, and can choose the wrong order."], "caution": "Some of these results are doubtful; see the notes after them.", "values": {"band_gap_eV": 0.98, "gap_type": "indirect, but nearly direct", "least_direct_gap_eV": 0.99, "band_gap_with_spin_orbit_eV": null, "sizes_of_the_largest_moments_within_atomic_spheres_μB": {"Ir": 0.75, "O": 0.22}}, "structure": {"cell": {"a": 5.034, "c": 5.405}, "sites": [["Sr", "1a", 0, 0, 0], ["Al", "1d", "1/3", "2/3", 0.5], ["Ir", "1f", "2/3", "1/3", 0.5], ["O", "6l", 0.0004, 0.3786, 0.6941]], "relaxed_in": "r²SCAN", "starting_structure": "a calculated one from the Alexandria database"}, "ground_state": {"method": "r²SCAN", "program": "dft", "energy_above_hull_meV_per_atom": 65, "band_gap_eV": 0.0, "band_gap_with_spin_orbit_eV": null, "magnetic_order": "antiferromagnetic"}, "notes_on_the_results": {"notes": ["HSE06 was run without symmetry, from five starts, in each of which it was first converged with the atoms moved at random by about 0.03 Å in each coordinate.", "All five reached the state that is given.", "That state lies 0.35 meV per atom below the one that HSE06 reaches from the usual start, with symmetry, on the same structure.", "Further starts, or a larger cell, might reach a lower state.", "The structure wasn't relaxed in HSE06's state, and any distortion would change the gap.", "If that state has less symmetry than the structure, an edge may lie at only some of the k-points that the structure makes equivalent.", "HSE06 can hold up moments and open a false gap in a compound of a 4d or 5d metal that is really a metal, as many ruthenates and molybdates are.", "The structure was relaxed as a metal's, since r²SCAN leaves it no gap.", "The remaining notes are on the crystal's structure and ground state.", "In its magnetic order, a distortion strains the crystal by up to 0.7% and shifts atoms by up to 0.02 Å, which is averaged out in the structure that is given."]}, "run_times": {"this_property": ["HSE06 single point with band energies, 3 runs (18 atoms, 75 k-points, spin-polarised): from 1.9 min (bands at 1 k-point) to 2.4 min (bands at 14 k-points) on 16 vCPUs (AMD EPYC), summing to 6.2 min.", "PBEsol+U single point, 6 runs (18 atoms, 12 k-points, spin-polarised): 9 to 20 s each on 4 vCPUs (AMD EPYC), summing to 86 s.", "PBEsol+U search for the lowest filling of the orbitals (18 atoms, 12 k-points, spin-polarised, light settings): 45 s on 4 vCPUs (AMD EPYC).", "HSE06 single point with band energies (18 atoms, 75 k-points, bands at 7 k-points, spin-polarised): 14 min on 16 vCPUs (AMD EPYC).", "HSE06 single point with band energies (18 atoms, 75 k-points, spin-polarised, from the usual start, bands at 22 k-points): 3.8 min on 16 vCPUs (Intel Xeon).", "HSE06 search for a lower state (18 atoms, 75 k-points, spin-polarised, without symmetry, with all 5 starts and their SCFs on moved atoms, bands at 46 k-points): 79 min on 16 vCPUs (Intel Xeon).", "Together these used 28 vCPU-hours."]}}